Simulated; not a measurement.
{"material": "amorphous Si₆₀H₃₀C₁₀ at 1.992 g/cm³", "nominal_atomic_percent": {"C": 10.0, "H": 30.0, "Si": 60.0}, "how_its_cells_were_made": "Learned potentials (NEPs) cooled 6 melts of about 127 atoms (starting temperature 2600 to 2900 K) at 5.8 to 25 K/ps, at the stated density. Of several coolings of each, the amorphous one of lowest energy was annealed by the learned potential PET-MAD. The amorphous ones were 6 from NEP89. VASP, in r²SCAN+rVV10 without spin, then relaxed each glass's atoms at 0 K. Springs hindered gas molecules from forming while it was hot. The density is an input. So fast a quench leaves far more dangling bonds than a real film has, and the composition may really crystallise or unmix.", "caution": "Some of these results are doubtful; see the notes after them.", "remarks": ["Some of these results are doubtful; see the notes after them."], "cell": "Number 3 of 6. One cell's values scatter about the glass's.", "atoms_in_the_cell": {"C": 13, "H": 38, "Si": 76}, "structure": {"method": "A learned potential's quench, last relaxed in r²SCAN+rVV10 by our DFT code.", "cubic_cell_side_angstrom": 12.475, "positions_angstrom": {"C": [[10.36, 5.32, 1.79], [1.59, 6.77, 6.92], [0.43, 6.3, 3.55], [1.2, 6.55, 12.46], [8.93, 5.2, 1.29], [5.4, 6.37, 2.2], [4.12, 2.5, 8.28], [11.1, 4.0, 1.78], [1.06, 7.18, 11.07], [3.58, 2.96, 6.94], [1.74, 5.42, 6.89], [3.2, 4.54, 4.52], [4.46, 7.99, 11.81]], "H": [[4.12, 2.46, 6.12], [3.71, 7.2, 11.81], [11.2, 3.62, 0.77], [12.11, 4.08, 2.2], [10.91, 6.03, 1.16], [10.36, 5.75, 2.79], [4.24, 9.01, 1.93], [4.55, 8.37, 10.78], [0.92, 2.99, 12.37], [5.22, 2.55, 8.3], [12.32, 7.08, 3.07], [3.0, 7.51, 4.08], [2.54, 2.61, 6.81], [3.15, 5.49, 3.98], [4.76, 4.04, 2.12], [1.63, 6.63, 10.31], [8.88, 4.73, 0.31], [11.06, 4.55, 11.57], [8.44, 6.18, 1.21], [5.88, 5.82, 1.39], [3.77, 3.17, 9.08], [0.78, 5.54, 0.0], [12.24, 5.59, 4.04], [1.03, 5.77, 2.8], [5.42, 7.54, 12.07], [2.25, 6.47, 0.29], [5.31, 5.7, 3.05], [0.68, 7.14, 0.74], [10.56, 3.24, 2.36], [12.29, 8.33, 8.14], [2.27, 4.0, 4.33], [4.4, 6.67, 1.88], [3.43, 3.58, 11.46], [6.64, 5.25, 11.73], [8.32, 4.59, 1.97], [1.1, 6.74, 4.28], [4.02, 3.95, 4.1], [5.93, 3.47, 4.4]], "Si": [[10.31, 4.31, 10.31], [3.09, 7.9, 7.11], [6.37, 11.28, 4.04], [7.99, 7.21, 9.43], [8.45, 1.89, 3.81], [6.47, 7.81, 2.74], [3.27, 8.74, 4.87], [9.1, 5.34, 5.41], [6.77, 2.63, 5.32], [12.22, 2.75, 5.29], [7.26, 1.76, 1.78], [8.93, 11.93, 11.42], [4.44, 0.54, 11.09], [11.3, 9.16, 5.44], [9.78, 8.78, 3.72], [2.02, 10.43, 0.23], [5.95, 0.48, 5.74], [0.32, 10.93, 5.6], [3.73, 12.42, 6.24], [0.49, 10.37, 2.1], [2.87, 0.07, 4.02], [11.17, 0.78, 0.64], [5.79, 10.99, 0.05], [1.9, 10.4, 3.98], [11.64, 9.78, 10.72], [3.43, 4.74, 6.37], [10.3, 0.14, 9.64], [5.87, 12.3, 1.97], [4.12, 9.44, 0.51], [12.0, 0.61, 6.44], [11.6, 3.25, 8.72], [9.99, 3.22, 4.92], [10.66, 10.96, 0.09], [2.56, 9.51, 8.74], [0.81, 10.77, 7.85], [11.7, 7.36, 10.57], [8.14, 8.5, 11.49], [3.56, 0.75, 8.89], [7.57, 0.0, 7.34], [9.62, 12.31, 3.82], [6.52, 5.45, 8.67], [11.07, 10.66, 8.69], [0.62, 1.56, 12.03], [8.87, 1.5, 0.04], [8.37, 10.51, 3.05], [5.0, 6.42, 7.08], [9.74, 9.81, 7.01], [1.31, 0.5, 8.2], [4.71, 2.82, 11.64], [12.36, 7.6, 6.83], [8.43, 2.91, 10.64], [6.66, 7.81, 5.95], [8.19, 7.12, 4.24], [10.81, 5.91, 6.95], [10.35, 8.17, 12.16], [4.22, 11.07, 8.09], [5.5, 9.16, 4.44], [2.56, 0.25, 12.47], [1.42, 9.09, 10.83], [0.16, 4.38, 6.97], [7.71, 4.23, 6.95], [3.75, 0.87, 1.99], [9.66, 2.93, 7.29], [5.1, 2.76, 1.47], [7.21, 10.56, 10.73], [7.71, 8.84, 7.74], [6.42, 4.17, 10.71], [8.64, 1.48, 8.75], [7.29, 9.33, 1.17], [10.13, 6.31, 9.17], [10.95, 9.21, 1.69], [12.34, 1.33, 9.81], [9.64, 12.02, 6.18], [6.54, 10.72, 8.5], [11.75, 12.45, 2.75], [0.75, 1.04, 4.2]]}}, "density": {"method": "It's an input.", "g_per_cm3": 1.99}, "pressure": {"method": "The static pressure at that density, in r²SCAN+rVV10 by our DFT code.", "known_error": "It was within 1.5 GPa of VASP's in 19 films. It depends on the quench, and isn't a prediction of a deposited film's stress.", "gpa": 0.6}, "thermal_conductivity": {"method": "Calculated by the harmonic theory of Allen and Feldman, in r²SCAN+rVV10 without spin, by our plane-wave PAW DFT code. That relaxed the cell's atoms again at its volume, to 0.003 eV/Å, and found its force constants by perturbation theory, at 500 eV and the k-point (¼, ¼, ¼). They were interpolated to 4×4×4 wavevectors. The long-ranged forces of the Born charges are left out in this cell, where the filled and empty levels at that k-point, which may be a defect's, lie within 0.5 eV, and the levels there are smeared by 0.05 eV. A mode's diffusivity sums its couplings to the others by the heat flux, and we gave that sum's delta function a Gaussian's standard deviation of 1.1 meV, which is four spacings of the lower half of the modes. The modes have Bose–Einstein statistics, and the structure is frozen at every temperature. Anharmonicity, the long free paths of sound waves, any electrons' heat and a film's interfaces are left out.", "known_error": "It failed its check, and can read far too low. For 17 films of silicon nitride, silicon and carbon at room temperature, it gave a median 0.7 of the measured value, and 0.4 to 1.0 for eight in ten. It told them apart no better than one constant does. Hydrogenated silicon came out at a third of the measured value, and a bulk diamond-like carbon at under a tenth. Three carbon films read 0.8 to 1.5 at room temperature, and 0.4 to 0.9 at 100 K.", "cautions": ["Some of these results are doubtful; see the notes after them."], "at_300_k_w_per_m_k": 0.572, "along_x_y_and_z_at_300_k_w_per_m_k": [0.616, 0.498, 0.602], "by_temperature_w_per_m_k": {"100 K": 0.348, "150 K": 0.453, "200 K": 0.513, "250 K": 0.549, "300 K": 0.572, "400 K": 0.597, "500 K": 0.61, "600 K": 0.618}, "notes_on_the_results": {"cautions": ["In this cell, halving or doubling the Gaussian changes the value at 100 K by 12%."]}}, "notes_on_the_results": {"caution": ["Some or all of this glass's cells have partly unmixed, into domains about as wide as a cell. So the values can depend on the cell's size, and needn't be a uniform glass's."], "remarks": ["The cells together hold free molecules, which a real film might lose: 1 C2H6, 1 C3H8, 12 CH4."]}, "run_times": ["r²SCAN+rVV10 relaxation, perturbation theory and Allen–Feldman sums in our DFT code (127 atoms): 1,721 s on 16 vCPUs (AMD EPYC)."]}